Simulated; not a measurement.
{"formula": "La8IrAl2", "space_group": "C2/m", "property": "orbital make-up of the electronic states", "method": {"name": "r²SCAN, with Löwdin's projections of the states", "program": "our DFT code", "known_error": "In our tests on 61 crystals, our DFT code and VASP agreed within 0.05 eV on a centre and 1 point on a share nine times in ten, but another choice of orbitals often changes a share by 10 to 60% of itself, and typically moves a centre by 0.1 eV, or by 0.3 for an early metal's d and 0.7 for a metal's p."}, "notes": ["Our DFT code projects the states on free atoms' orbitals, made orthogonal by Löwdin's method, and our own script averages over energy, so counts and shares are approximate.", "A shell's centre is the mean energy of the middle 80% of its filled states, over all its element's atoms, and its marks are the means around their 10% and 90% points. Its count includes its share of the bonds, so a formally empty shell has one too.", "Energies are from the Fermi level, and states are counted down to −12 eV, or −17 for La 5d and Al 3p. A shell may have gaps between its marks, so its centre is a mean and needn't be a level. Weight in a distant band can pull a mark far out, and the centre too.", "Densities of states are of both spins, and are converged to about 5%, except beside narrow peaks and in dips. Those at the Fermi level are averaged over about 0.1 eV, so beside a steep edge they take in its tail.", "The rest of the states lies in shells that aren't named, such as most elements' outer s, or in no orbital, as between the atoms. Most metals' empty p shells aren't projected on, so their neighbours' counts and shares take in part of that weight.", "The d shell of La is wide enough to take in part of the neighbours' states, so its weight in the filled states and at the Fermi level can be too high.", "The f shell of La is empty in the free atom, so its count is mixed in from other states, and its weight in the filled states and at the Fermi level depends much on the projection.", "These states are calculated without spin–orbit coupling, which would split Ir 5d."], "structure": {"cell": {"a": 18.805, "b": 5.439, "c": 6.985, "beta": 109.63}, "sites": [["La", "4i", 0.0945, 0, 0.4116], ["La", "4i", 0.1516, 0, 0.9296], ["La", "4i", 0.2874, 0, 0.7446], ["La", "4i", 0.4923, 0, 0.2171], ["Ir", "2a", 0, 0, 0], ["Al", "4i", 0.3229, 0, 0.3074]], "relaxed_in": "r²SCAN", "starting_structure": "a calculated one from the Alexandria database"}, "values": {"filled_shells": {"La 5d": {"electrons_per_atom": 2.3, "centre_eV": -1.44, "lower_mark_eV": -3.9, "upper_mark_eV": -0.3}, "La 4f": {"electrons_per_atom": 0.2, "centre_eV": -1.18, "lower_mark_eV": -3.2, "upper_mark_eV": -0.2}, "Ir 5d": {"electrons_per_atom": 7.9, "centre_eV": -2.84, "lower_mark_eV": -3.2, "upper_mark_eV": -1.9}, "Al 3p": {"electrons_per_atom": 2.1, "centre_eV": -1.34, "lower_mark_eV": -2.1, "upper_mark_eV": -0.6}}, "states_at_the_fermi_level_per_eV_per_atom": 0.9, "mean_states_per_eV_per_atom_in_ranges_from_the_fermi_level": {"−1.5 to 0 eV": 1.01, "−0.3 to 0 eV": 0.82, "0 to 0.3 eV": 0.92, "0 to 1.5 eV": 1.35}, "shares_at_the_fermi_level_percent": {"La 5d": 73, "La 4f": 9, "Al 3p": 4, "Ir 5d": 3, "the rest": 11}, "states_at_the_fermi_level_per_eV_per_atom_of_its_element": {"La 5d": 0.9, "La 4f": 0.11, "Ir 5d": 0.31, "Al 3p": 0.21}}, "ground_state": {"method": "r²SCAN", "program": "our DFT code", "energy_above_hull_meV_per_atom": 31, "magnetic_order": "none"}, "notes_on_the_results": {"notes": ["Within 1.5 eV of the Fermi level the density of states, per eV and atom and averaged over about 0.1 eV, is highest (2.24) at the upper end of that range. Within 1.5 eV of the Fermi level it is lowest (0.76) at −1.45 eV."]}, "run_times": {"this_property": ["Our DFT code, r²SCAN single point with density of states (11 atoms, 294 k-points, 1,690-point k-mesh for the density of states): 84 s on 16 vCPUs (AMD EPYC)."]}}